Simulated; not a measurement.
{"formula": "AgBiCu2F8", "space_group": "I422", "property": "orbital make-up of the electronic states", "method": {"name": "r²SCAN+U (U = 3 eV on Cu), with Löwdin's projections of the states", "program": "our DFT code", "known_error": "In our tests on eleven compounds of Cr to Ni, VASP's U, which acts on other orbitals than our DFT code's, gave the d states 1 to 9 points more of the valence edge, in one made the lowest empty state another band's, and moved the d states' centre up by up to 0.4 eV and the anion's p down by up to 0.6 in the five where those were compared, while another choice of orbitals often changes a share by 10 to 60% of itself."}, "notes": ["Our DFT code projects the states on free atoms' orbitals, made orthogonal by Löwdin's method, and our own script averages over energy, so counts and shares are approximate.", "A shell's centre is the mean energy of the middle 80% of its filled states, over all its element's atoms, and its marks are the means around their 10% and 90% points. Its count includes its share of the bonds, so a formally empty shell has one too.", "What a shell has below the lowest energy that is counted, as in the 2s bands of N, O and F, is left out, so its count can be short.", "Energies are from the valence-band top, and states are counted down to −12 eV, or −17 for Bi 6s. A shell may have gaps between its marks, so its centre is a mean and needn't be a level. Weight in a distant band can pull a mark far out, and the centre too.", "The U lowers the filled states of the shell that it acts on and raises the empty ones, so these figures depend on its size.", "The shares of the highest filled and the lowest empty state are means over any states that are degenerate with them. Those within 0.3 eV can differ, since a flatter band nearby can outweigh that state.", "The rest of the states lies in shells that aren't named, such as most elements' outer s, or in no orbital, as between the atoms. Most metals' empty p shells aren't projected on, so their neighbours' counts and shares take in part of that weight.", "These states are calculated without spin–orbit coupling, which would split Bi 6p.", "The remaining notes are on the crystal's structure and ground state.", "In our tests on five chlorides and bromides, the gap in r²SCAN with a U was up to 1.5 eV too narrow. We have tested no fluoride, whose gap may be several eV too narrow.", "With spin–orbit coupling a gap in r²SCAN+U is usually too narrow, so it needn't be nearer the real one than the gap without.", "r²SCAN+U can choose the wrong magnetic order, or give one to a crystal that really has none.", "Where Cu is beyond divalent, the gap and the moments can be false: r²SCAN with a U gave both to LaCuO₃, whose films are paramagnetic metals (Wang et al., arXiv:2504.07369, 2025)."], "caution": "The crystal's structure or ground state is in some doubt; see the notes after the results.", "values": {"filled_shells": {"Ag 4d": {"electrons_per_atom": 9.9, "centre_eV": -0.24, "lower_mark_eV": -1.8, "upper_mark_eV": 0.0}, "Bi 6s": {"electrons_per_atom": 1.9, "centre_eV": -8.22, "lower_mark_eV": -10.1, "upper_mark_eV": -1.5}, "Bi 6p": {"electrons_per_atom": 0.9, "centre_eV": -5.32, "lower_mark_eV": -6.6, "upper_mark_eV": -3.0}, "Cu 3d": {"electrons_per_atom": 9.1, "centre_eV": -3.93, "lower_mark_eV": -6.2, "upper_mark_eV": -2.3}, "F 2p": {"electrons_per_atom": 5.7, "centre_eV": -4.04, "lower_mark_eV": -6.0, "upper_mark_eV": -2.4}}, "shares_within_0.3_eV_of_the_valence_band_top_percent": {"Ag 4d": 87, "F 2p": 11, "Cu 3d": 1, "the rest": 1}, "shares_within_0.3_eV_of_the_conduction_band_bottom_percent": {"Cu 3d": 75, "F 2p": 19, "Bi 6p": 2, "Ag 4d": 1, "the rest": 3}, "shares_of_the_highest_filled_state_percent": {"Ag 4d": 86, "F 2p": 13, "Cu 3d": 1, "the rest": 1}, "shares_of_the_lowest_empty_state_percent": {"Cu 3d": 76, "F 2p": 18, "Bi 6p": 3, "the rest": 3}}, "structure": {"cell": {"a": 5.541, "c": 10.499}, "sites": [["Ag", "2a", 0, 0, 0], ["Bi", "2b", 0, 0, 0.5], ["Cu", "4d", 0, 0.5, 0.25], ["F", "16k", 0.1632, 0.3134, 0.6253]], "relaxed_in": "r²SCAN+U (U = 3 eV on Cu)", "starting_structure": "a calculated one, made by putting other elements into a structure from the Materials Project or the Crystallography Open Database and relaxing it with the learned potential PET-OMat"}, "ground_state": {"method": "r²SCAN+U", "program": "our DFT code", "energy_above_hull_meV_per_atom": 5, "magnetic_order": "antiferromagnetic"}, "notes_on_the_results": {"notes": ["The remaining notes are on the crystal's structure and ground state.", "The electrons with a U may settle in several states, and this is the lowest that a search found in this cell."]}, "run_times": {"this_property": ["Our DFT code, r²SCAN+U single point with density of states (24 atoms, 75 k-points, 600-point k-mesh for the density of states, spin-polarised): 1.9 min on 16 vCPUs (AMD EPYC)."]}}